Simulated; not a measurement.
{"formula": "YNiRuB2", "space_group": "I-4m2", "property": "electric field gradients and quadrupole couplings", "method": {"name": "r²SCAN", "program": "our DFT code", "known_error": "In our tests on 74 crystals, 83 quadrupole couplings of various elements lay typically 10% from the measured ones, and within 25% four times in five, though small ones can be far off."}, "notes": ["The gradients are for atoms at rest. Vzz is the tensor's principal value of largest size. A coupling is the size of eQVzz/h, for the isotope's tabulated quadrupole moment Q (Stone, IAEA, INDC(NDS)-0833, 2021).", "The gradient at Ni is less sure than the known error says. In our repeats of gradients over 0.3 × 10²¹ V/m² that passed our other checks, our DFT code's and VASP's sizes differed by over a quarter at 17 of 48 sites of Ni and 12 of 44 of Ir, against 4% of all others."], "caution": "Some of these results are doubtful; see the notes after them.", "values": {"sites": {"Y": {"Vzz_1e21_V_per_m2": -9.11, "asymmetry": 0.0}, "Ni": {"Vzz_1e21_V_per_m2": 2.05, "asymmetry": 0.0, "isotope": "61Ni", "quadrupole_coupling_size_MHz": 8.02, "highest_NQR_line_MHz": 4.01}, "Ru": {"Vzz_1e21_V_per_m2": 6.72, "asymmetry": 0.0, "isotope": "101Ru", "quadrupole_coupling_size_MHz": 74.7, "highest_NQR_line_MHz": 22.4}, "B": {"Vzz_1e21_V_per_m2": 0.97, "asymmetry": 0.72, "Vzz_axis": "along c", "isotope": "11B", "quadrupole_coupling_size_MHz": 0.951, "highest_NQR_line_MHz": 0.515}}}, "structure": {"cell": {"a": 3.67, "c": 9.578}, "sites": [["Y", "2a", 0, 0, 0], ["Ni", "2c", 0, 0.5, 0.25], ["Ru", "2d", 0, 0.5, 0.75], ["B", "4e", 0, 0, 0.3527]], "relaxed_in": "r²SCAN", "starting_structure": "a calculated one from the Alexandria database"}, "ground_state": {"method": "r²SCAN", "program": "our DFT code", "energy_above_hull_meV_per_atom": 21, "magnetic_order": "none"}, "notes_on_the_results": {"notes": ["By Löwdin's projections, B's p orbital along the axis of Vzz holds 0.80 electrons, and the two across it 0.91 each on average. These counts move charge from anions to cations, so they compare only between sites with like neighbours, and to about 0.03 electron. In our tests an imbalance of under 0.2 electron followed the gradient poorly.", "At Y, Ni and Ru, a coarser mesh of k-points may change the gradient by up to a quarter, or by 0.04 × 10²¹ V/m² where it is small."]}, "run_times": {"this_property": ["Our DFT code, r²SCAN single point with electric field gradients, 2 runs (5 atoms): 21 s (3,087 k-points) and 36 s (6,561 k-points) on 4 vCPUs (AMD EPYC).", "Our DFT code, r²SCAN single point (5 atoms, 1,600 k-points): 18 s on 4 vCPUs (AMD EPYC).", "Together these used 5.0 vCPU-minutes."]}}